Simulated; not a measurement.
{"formula": "Ca4MgZn3", "space_group": "R-3m", "property": "electric field gradients and quadrupole couplings", "method": {"name": "r²SCAN", "program": "dft", "known_error": "In our tests on 74 crystals, 83 quadrupole couplings of various elements lay typically 10% from the measured ones, and within 25% four times in five, though small ones can be far off."}, "notes": ["The gradients are for atoms at rest. Vzz is the tensor's principal value of largest size. A coupling is the size of eQVzz/h, for the isotope's tabulated quadrupole moment Q (Stone, IAEA, INDC(NDS)-0833, 2021). A site's number counts its element's sites in the structure's order."], "caution": "Some of these results are doubtful; see the notes after them.", "structure": {"cell": {"a": 5.27, "c": 25.883}, "sites": [["Ca", "6c", 0, 0, 0.1302], ["Ca", "6c", 0, 0, 0.3809], ["Mg", "3a", 0, 0, 0], ["Zn", "3b", 0, 0, 0.5], ["Zn", "6c", 0, 0, 0.2557]], "relaxed_in": "r²SCAN", "starting_structure": "a calculated one from the Alexandria database"}, "values": {"sites": {"Ca1": {"Vzz_1e21_V_per_m2": 0.01}, "Ca2": {"Vzz_1e21_V_per_m2": -0.16, "asymmetry": 0.0, "isotope": "43Ca", "quadrupole_coupling_size_MHz": 0.159, "highest_NQR_line_MHz": 0.034}, "Mg": {"Vzz_1e21_V_per_m2": -0.29, "asymmetry": 0.0, "isotope": "25Mg", "quadrupole_coupling_size_MHz": 1.39, "highest_NQR_line_MHz": 0.417}, "Zn1": {"Vzz_1e21_V_per_m2": 1.13, "asymmetry": 0.0, "Vzz_axis": "along c (towards a neighbouring Ca)", "isotope": "67Zn", "quadrupole_coupling_size_MHz": 3.33, "highest_NQR_line_MHz": 0.998}, "Zn2": {"Vzz_1e21_V_per_m2": 0.02}}}, "ground_state": {"method": "r²SCAN", "program": "dft", "energy_above_hull_meV_per_atom": 37, "magnetic_order": "none"}, "notes_on_the_results": {"notes": ["At Zn2, a coarser mesh of k-points changes the gradient by 47%.", "At Ca1, Ca2 and Mg, a coarser mesh of k-points may change the gradient by up to a quarter, or by 0.04 × 10²¹ V/m² where it is small.", "At Ca1 the asymmetry comes out as 0.00, and 43Ca's coupling and highest NQR line as 0.012 and 0.003 MHz. Only Vzz is given as a value, and it shows only that the gradient is near zero, since in a metal so small a one may be mostly the k-mesh's noise.", "At Zn2 the asymmetry comes out as 0.00, with Vzz along c (towards a neighbouring Ca), and 67Zn's coupling and highest NQR line as 0.056 and 0.017 MHz. Only Vzz is given as a value, and it shows only that the gradient is near zero, since in a metal so small a one may be mostly the k-mesh's noise."]}, "run_times": {"this_property": ["r²SCAN single point with electric field gradients (8 atoms, 2,048 k-points): 12 s on 16 vCPUs (AMD EPYC).", "r²SCAN single point with electric field gradients (8 atoms, 864 k-points): 21 s on 4 vCPUs (AMD EPYC).", "Together these used 4.6 vCPU-minutes."]}}